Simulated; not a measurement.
{"capacitor": "A film of tetragonal (P4mm) PbZr₀.₅Ti₀.₅O₃ (001), 17 cation planes thick, ending in (Zr,Ti)O₂, at the polar bulk's lattice, between Rh-ended RhAl(001) electrodes", "model": "It's a periodic stack at 0 K, which starts as one domain with abrupt, coherent interfaces, though the search may move their outermost anions. One slab of the electrode joins the film's top to the next image's bottom, which shorts the capacitor. The cell's area is 31.8 Å², each plane has 2 of the film's cations, and the electrodes are strained onto it. The alloy is one ordered arrangement, with the same composition in every layer, so its gap can differ from a random alloy's. All but three planes at each face of the film move sideways as one, so in its middle the octahedra can't tilt, nor the film polarise in its plane. Each electrode is centred on the fourfold axis of a simple perovskite's cell, and the stack is held to whatever symmetry it has.", "method": "Plane-wave PAW DFT in VASP 6.6.1 at 520 eV, with 3 irreducible k-points, Gaussian smearing of 0.15 eV and no spin. For each face the learned potential PET-MAD proposed structures, from the registries that keep a simple perovskite's fourfold axis, at one orientation of the electrode. The whole stack's atoms and its third cell vector were then relaxed in r²SCAN+rVV10, with PET-MAD proposing the steps. Every other method is a single point on that structure. A barrier is the distance from the Fermi level to the film's band edge, extrapolated to its outermost cations along the straight line of the electrostatic potential at its middle's atoms, whose slope is the field. In a polar (001) fluorite that line is fitted with a tail from each face, which falls to 31% a plane, so its field is the one that the middle would have without the faces' distortions. r²SCAN+rVV10's edges are those of a crystal that repeats the film's middle, on a Γ-centred mesh and without spin–orbit coupling. Each other method's edges are those, moved by its difference from r²SCAN+rVV10 in the bulk. r²SCAN+rVV10, PBEsol, LDA and RPBE, whose gaps are too small, are each self-consistent in the whole stack, as is TASK, whose gap is wider. The values with HSE06's edges keep r²SCAN+rVV10's potential and Fermi level in the stack. HSE06's shift of the bulk's edges is calculated with the PAW file Pb_d, and everything else with Pb_d_GW. The polarisation is the Berry phase of the crystal that repeats the middle, and the displacement field adds the electrons' response to the film's field, by PBEsol's optical permittivity. A layer's offset is null where it lacks a fifth or more of the bulk's anions. A contact is a pair within 1.2 times the sum of its covalent radii, and isn't a bond where anions lie between two metals.", "known_errors": "These ideal interfaces miss our marks against measured ones, which are rough, oxidised and full of defects. Our 52 barriers with HSE06's edges are a mean of 0.6 eV (28%) off, counting three that we couldn't calculate as wholly wrong, and their changes between electrodes 0.47 eV (94%), with 71% of signs right. In GaN the Fermi level always came out too near the valence band, by up to 1.2 eV. In our own tests, HSE06 in the whole stack differed from its edges alone by a mean of 0.15 eV, and by up to 0.7 (25%). An electrode twice as thick moved two stacks' barriers by up to 0.07 eV (3%), and Quantum ESPRESSO matched VASP's PBEsol barriers to a mean of 0.01 eV (under 1%). The barriers' changes on switching also miss our mark. Eight are a mean of 0.7 eV (130%) from measured ones, which is worse than guessing no change. SrRuO₃'s screening length on BaTiO₃ is 2.1 and 3.4 times two measured ones. An electrode twice as thick moved two stacks' changes by 0.05 eV (14 and 10%). Faces of nearly the same energy can have very different barriers, and the search can miss a lower one. Between HfO₂, Hf₀.₅Zr₀.₅O₂ and ZrO₂ on one electrode, beyond the usual shift between those films, 30% of the barriers differed by over 0.25 eV (14% of their mean), and the worst by 2.5 eV, which can reverse the change on switching. So such a difference may come from the face that was found, and not from the film or electrode.", "numerical_checks": "The relaxation took 7 DFT points, and left a largest force of 0.026 eV/Å. A single point with spin ended with no moment over 0.05 µB.", "doubts": ["The electrode is strained by up to 5.2%.", "Some of these results are doubtful; see the notes after them."], "the_film's_bulk": {"lattice": "stress-free", "atoms_in_its_cell": 10, "that_cell's_r²SCAN+rVV10_edges_A": [5.64, 5.64, 4.257], "angles_deg": [90.0, 90.0, 90.0], "gaps_eV": {"r²SCAN+rVV10": 2.8, "PBEsol": 2.39, "LDA": 2.34, "RPBE": 2.49, "TASK": 3.41, "HSE06": 3.51}, "the_polar_phase's_r²SCAN+rVV10_polarisation_across_the_film_uC_per_cm2": 84.5, "its_PBEsol_optical_permittivity": 6.25}, "the_electrodes": {"crystal": "CsCl-type RhAl", "face": "Rh-ended RhAl(001)", "r²SCAN+rVV10_bulk_a_b_c_A": [2.975, 2.975, 2.975], "principal_strains_to_fit_the_film_percent": [-5.2, -5.2], "atomic_planes": 7, "atoms_in_its_first_plane": {"Rh": 4}}, "on_switching": {"about": "The downward state is the upward one inverted. Each electrode keeps one registry in both polarities, but its bonding can change. The effective screening length is ε₀ times the barrier's change over the displacement field's, and is negative where that bonding outweighs the imperfect screening.", "either_electrode": {"electron_barrier_with_the_polarisation_pointing_away_less_towards_it_eV": {"the_methods_agree_in_sign": "yes"}}}, "polarised_upwards": {"outcome": "It stays polar, with 88% of the bulk's polarisation across its middle.", "between_the_outermost_cation_planes_A": 33.62, "barriers_at_the_bottom_and_top_eV": {"HSE06's edges on r²SCAN+rVV10's line-up": {"for_electrons": [1.66], "for_holes": [1.87, 3.34]}, "r²SCAN+rVV10": {"for_electrons": [1.36, -0.11], "for_holes": [1.47, 2.94]}, "PBEsol": {"for_electrons": [1.14, -0.18], "for_holes": [1.28, 2.6]}, "LDA": {"for_electrons": [1.1, -0.2], "for_holes": [1.26, 2.56]}, "RPBE": {"for_electrons": [1.19, -0.17], "for_holes": [1.32, 2.68]}, "TASK": {"for_electrons": [1.63, -0.02], "for_holes": [1.8, 3.44]}, "PBEsol_on_a_finer_k-mesh": {"for_electrons": [1.2, -0.15], "for_holes": [1.21, 2.57]}}, "r²SCAN+rVV10_in_the_middle": {"upward_polarisation_of_its_structure_at_no_field_uC_per_cm2": 74.2, "upward_displacement_field_uC_per_cm2": 71.8, "strain_across_the_film_percent": -0.8}, "r²SCAN+rVV10_cation_planes_from_the_bottom": {"height_A": [0.0, 2.24, 4.17, 6.47, 8.39, 10.7, 12.61, 14.92, 16.84, 19.14, 21.06, 23.36, 25.28, 27.58, 29.5, 31.77, 33.62], "cations'_offset_above_their_layer's_anions_A": [0.3, 0.37, 0.31, 0.41, 0.31, 0.41, 0.31, 0.41, 0.31, 0.41, 0.31, 0.41, 0.31, 0.41, 0.31, 0.38, 0.31], "that_offset_in_the_bulk_A": [0.36, 0.48, 0.36, 0.48, 0.36, 0.48, 0.36, 0.48, 0.36, 0.48, 0.36, 0.48, 0.36, 0.48, 0.36, 0.48, 0.36], "states_at_the_Fermi_level_per_eV_and_cation": [0.039, 0.0031, 0.0014, 8.8e-05, 3.9e-05, 3e-06, 2e-06, 2.9e-07, 9.3e-07, 2.3e-06, 1.4e-05, 3.9e-05, 0.00038, 0.0011, 0.037, 0.013, 0.23], "cations'_mean_Bader_charge_e": [2.38, 1.41, 2.46, 1.4, 2.46, 1.4, 2.46, 1.4, 2.46, 1.4, 2.46, 1.4, 2.46, 1.4, 2.46, 1.4, 2.18]}, "r²SCAN+rVV10_interfaces": {"bottom": {"outermost_cations_to_the_electrode's_first_plane_A": 2.38, "that_plane's_buckling_A": 0.0, "outermost_non-metals'_heights_beyond_those_cations_A": {"O": [0.3, 0.3, 0.3, 0.3]}, "contacts_from_the_film_to_the_electrode": [{"pair": "O–Rh", "per_nm2": 12.6, "shortest_and_mean_A": [2.07, 2.07]}, {"pair": "Zr–Rh", "per_nm2": 12.6, "shortest_and_mean_A": [3.07, 3.07]}, {"pair": "Ti–Rh", "per_nm2": 12.6, "shortest_and_mean_A": [3.14, 3.14]}], "Bader_charge_of_the_electrode's_nearer_half_e_per_nm2": 1.82, "outermost_non-metals'_mean_Bader_charges_e": {"O": -1.19}, "search": "Of 8 structures relaxed on PET-MAD, no other was distinct and low enough to try in DFT."}, "top": {"outermost_cations_to_the_electrode's_first_plane_A": 1.89, "that_plane's_buckling_A": 0.0, "outermost_non-metals'_heights_beyond_those_cations_A": {"O": [-0.31, -0.31, -0.31, -0.31]}, "contacts_from_the_film_to_the_electrode": [{"pair": "O–Rh", "per_nm2": 12.6, "shortest_and_mean_A": [2.2, 2.2]}, {"pair": "Ti–Rh", "per_nm2": 12.6, "shortest_and_mean_A": [2.74, 2.74]}, {"pair": "Zr–Rh", "per_nm2": 12.6, "shortest_and_mean_A": [2.76, 2.76]}, {"pair": "Zr–Al", "per_nm2": 3.1, "shortest_and_mean_A": [3.32, 3.32]}], "Bader_charge_of_the_electrode's_nearer_half_e_per_nm2": -1.23, "outermost_non-metals'_mean_Bader_charges_e": {"O": -1.23}, "search": "Of 8 structures relaxed on PET-MAD, no other was distinct and low enough to try in DFT."}}, "r²SCAN+rVV10_structure": {"formula": "Ti9O52Zr9Pb16Rh16Al12", "cell_A": [[5.64, 0.0, 0.0], [0.0, 5.64, 0.0], [-2.82, 2.82, 46.996]], "only_these_atoms_are_printed": "those from 0.7 Å inside the outermost cations' planes to 3.7 Å outside"}}, "notes_on_the_results": {"doubts": ["In this stack, in r²SCAN+rVV10 a band edge at a face is past the Fermi level, so carriers have spilled into the film. "]}, "run_times": ["r²SCAN+rVV10 relaxation of the film's bulk crystal in VASP (10 atoms): 1,257 s on 32 vCPUs (AMD EPYC).", "r²SCAN+rVV10, PBEsol, LDA, RPBE, TASK band edges of the film's bulk crystal in VASP (10 atoms): 85 s on 32 vCPUs (Intel Xeon).", "r²SCAN+rVV10, HSE06 band edges of the film's bulk crystal in VASP (10 atoms): 693 s on 32 vCPUs (Intel Xeon).", "r²SCAN+rVV10 Berry phases and PBEsol optical permittivity of the film's bulk crystal in VASP (10 atoms): 936 s on 32 vCPUs (AMD EPYC).", "r²SCAN+rVV10 relaxation of an electrode's bulk crystal in VASP (2 atoms): 98 s on 16 vCPUs (AMD EPYC).", "search for an interface's structure with the learned potential PET-MAD, 2 runs (64 atoms): 33 to 35 s each on 8 vCPUs (AMD EPYC).", "first relaxation of a capacitor with the learned potential PET-MAD (114 atoms): 14 s on 8 vCPUs (AMD EPYC).", "r²SCAN+rVV10 relaxation of a capacitor in VASP, with steps from PET-MAD (114 atoms): 4,435 s on 32 vCPUs (AMD EPYC).", "r²SCAN+rVV10 single point of a capacitor in VASP, with Bader charges by critic2 (114 atoms): 937 s on 32 vCPUs (AMD EPYC).", "PBEsol, LDA, RPBE single points of a capacitor in VASP (114 atoms): 857 s on 32 vCPUs (Intel Xeon).", "PBEsol single point of a capacitor in VASP (114 atoms): 926 s on 32 vCPUs (Intel Xeon).", "r²SCAN+rVV10 single point of a capacitor with spin in VASP (114 atoms): 3,149 s on 32 vCPUs (AMD EPYC).", "TASK single point of a capacitor in VASP (114 atoms): 1,124 s on 32 vCPUs (AMD EPYC).", "r²SCAN+rVV10 band edges and Berry phase of a crystal that repeats the film's middle in VASP (10 atoms): 80 s on 32 vCPUs (Intel Xeon)."]}